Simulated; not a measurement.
{"formula": "EuNpO4", "space_group": "C2/c", "property": "effective masses", "method": {"name": "r²SCAN without spin–orbit coupling or phonons, as the bare bands' conductivity masses, averaged over each edge's carriers at 300 K", "program": "The DFT code and BoltzTraP2 26.3.1", "known_error": "Our tests don't cover masses that fail their checks, or that are from a gap under 0.1 eV."}, "notes": ["Carrier masses, by BoltzTraP2 on the DFT code's bands in r²SCAN without spin–orbit coupling, whose gap is 0.08 eV. They are averaged over the carriers in all of a band edge's valleys at 300 K, with one relaxation time. Below, k is in the reciprocal axes of the conventional cell. The figures in these notes are only a guide, and aren't given as values.", "Values are capped at 50 mₑ. A heavier mass is only rough, and the interpolation's noise can make it far too light.", "In reality an actinide's 5f bands are much changed by spin–orbit coupling and by correlation, which are left out, so the figures for any edge that is made of them are only a rough guide.", "The remaining notes are on the crystal's structure and ground state.", "r²SCAN puts Eu's filled 4f levels too high, which narrows the gap of a compound of divalent Eu or closes it, and its volume can be 5% too small. It also binds trivalent Eu too weakly, by about 0.6 eV for each Eu atom beyond its usual error, in our test against measurement.", "A partly filled 5f shell has several states in r²SCAN, and a calculation can end in one that is up to 0.1 eV per atom above the lowest, with another gap and another ranking of the magnetic orders.", "The ground state's moments on neptunium are the spins alone, without the orbital moments that spin–orbit coupling brings. The real moments on neptunium, and their order, may be quite different, or they may vanish.", "r²SCAN puts the filled 5f levels of neptunium too high and the empty ones too low, so the real gap may be much wider than r²SCAN's, as it was by 1.5 to 2 eV in our tests of three dioxides.", "r²SCAN can choose the wrong magnetic order, or give one to a crystal that really has none."], "caution": "Some of these results are doubtful; see the notes after them.", "structure": {"cell": {"a": 11.797, "b": 5.44, "c": 5.474, "beta": 113.07}, "sites": [["Eu", "4e", 0, 0.2331, 0.25], ["Np", "4c", 0.25, 0.25, 0], ["O", "8f", 0.1251, 0.4595, 0.0557], ["O", "8f", 0.135, 0.0313, 0.6405]], "relaxed_in": "r²SCAN", "starting_structure": "a guess, made by putting other elements into another crystal's structure, and relaxing or resizing it with learned potentials"}, "values": {"electron_mass_mₑ": null, "hole_mass_mₑ": null}, "ground_state": {"method": "r²SCAN", "program": "dft", "energy_above_hull_meV_per_atom": 0, "magnetic_order": "ferromagnetic"}, "notes_on_the_results": {"notes": ["Electrons, whose edge lies at the zone-boundary point k = (1, 0, 0): 5.54 mₑ at 18° from the normal to the ab plane and 56 across that direction, with a harmonic mean of 13.9. Their density-of-states mass, that of one band with both spins which would hold as many carriers as all their valleys do, is 15.3 mₑ. At the edge's own wavevector, the next band of its spin lies 0.11 eV higher. Among the states within 0.1 eV of the edge, that vertical distance falls to zero. The other spin's edge lies about 1.52 eV higher.", "Holes, whose edge lies at the zone-boundary point k = (1, 0, 0): 3.43 mₑ at 7° from the normal to the ab plane, 24.1 at 7° from a and 90 along b, with a harmonic mean of 8.71. Their density-of-states mass, that of one band with both spins which would hold as many carriers as all their valleys do, is 10.8 mₑ. At the edge's own wavevector, the next band of its spin lies 0.28 eV lower. Among the states within 0.1 eV of the edge, that vertical distance falls to zero. The other spin's edge lies about 1.65 eV lower.", "With a gap under 0.1 eV the masses are unsure, since a slight error in the levels could close it, or change a light mass greatly.", "The remaining notes are on the crystal's structure and ground state.", "Its Eu has a moment of about 6 μB, which marks it as trivalent, or nearly so. The real trivalent ion has no moment in its ground state, since its orbital moment, which is left out here, cancels its spin. r²SCAN also puts its one empty majority-spin 4f level at or just above the Fermi level, which closes any real gap or makes it far too narrow."]}, "run_times": {"this_property": ["r²SCAN single point with band energies, 6 runs (12 atoms, 720 k-points, spin-polarised): from 4.1 min (bands at 94 k-points) to 6.3 min (bands at 289 k-points) on 16 vCPUs (Intel Xeon), summing to 30 min.", "BoltzTraP2, band interpolation and Boltzmann transport (12 atoms, 6 bands, 565 irreducible k-points): 11 s on 4 vCPUs (AMD EPYC).", "Together these used 7.9 vCPU-hours."]}}